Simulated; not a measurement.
{"formula": "BaSrAl", "space_group": "Cmcm", "property": "relaxed structure and formation energy", "method": {"name": "r²SCAN", "program": "dft", "known_error": "On alloys and other crystals with few anions or none in our tests, it missed measured formation enthalpies by 0.05 eV per atom and volumes by 1.5% on average. Its competing phases and elements may have used any of our builds. Put on one zero, their energies agreed within 0.13 meV per atom in nine of ten, but about one magnetic run in fifty ended in another state."}, "notes": ["A learned potential took the relaxation's first steps, and DFT finished it. No distortion of lower symmetry was looked for, except any that an order of spins or orbitals brings, so the crystal may be unstable against one.", "The hull is built from a list of measured and predicted phases of these elements, in the same method. Most of those were relaxed by a learned potential and then loosely by DFT, which in a few left the potential's cell as it was.", "The states at the Fermi level are averaged over about 0.1 eV.", "The formation energy is relative to bcc Ba, fcc Sr (ferromagnetic in r²SCAN, unlike the real metal; the moments lower that metal by about 8 meV per Sr atom) and fcc Al.", "Our list of phases has no other structure of this formula, so none was compared."], "caution": "Some of these results are doubtful; see the notes after them.", "structure": {"cell": {"a": 5.263, "b": 21.884, "c": 4.652}, "sites": [["Ba", "4c", 0, 0.0816, 0.25], ["Sr", "4c", 0, 0.3055, 0.25], ["Al", "4c", 0, 0.4697, 0.25]], "relaxed_in": "r²SCAN", "before_relaxation": {"source": "a calculated one from the Alexandria database", "space_group": "Cmcm", "cell": {"a": 5.309, "b": 21.416, "c": 4.625}, "sites": [["Ba", "4c", 0, 0.0823, 0.25], ["Sr", "4c", 0, 0.3059, 0.25], ["Al", "4c", 0, 0.4695, 0.25]]}}, "values": {"formation_energy_eV_per_atom": -0.125, "energy_above_hull_meV_per_atom": 57, "cohesive_energy_eV_per_atom": 2.6, "band_gap_eV": 0.0, "states_at_fermi_level_per_eV_per_atom": 0.94, "unenhanced_sommerfeld_coefficient_mJ_per_K2_per_mol_of_atoms": 2.22, "density_g_per_cm3": 3.12, "volume_Å3_per_atom": 44.64, "magnetic_order": "ferromagnetic", "kind_of_order_is_decided_in_this_method": false, "net_moment_μB_per_formula_unit": 0.55, "dimensions_of_bonding": 3, "is_polar": false, "nearest_neighbours_Å": {"Al–Al": 2.68, "Sr–Al": 3.59, "Ba–Al": 3.6}, "neighbours": {"Ba": "6 Al (2 at 3.60 and 4 at 3.69 Å), 4 Ba (2 at 4.26 and 2 at 4.65 Å) and 4 Sr at 4.29 Å", "Sr": "1 Al at 3.59 Å, 6 Sr (4 at 4.27 and 2 at 4.65 Å) and 4 Ba at 4.29 Å", "Al": "2 Al at 2.68 Å (121° apart), 1 Sr at 3.59 Å and 6 Ba (2 at 3.60 and 4 at 3.69 Å)"}, "lowest_mixture_of_other_formulas": [{"formula": "Sr8Al7", "space_group": "P2_13", "share_of_atoms": 0.547, "formation_energy_eV_per_atom": -0.244, "structure_is_from": "the Materials Project"}, {"formula": "Ba13Sr2", "space_group": "P-1", "share_of_atoms": 0.312, "formation_energy_eV_per_atom": -0.022, "structure_is_from": "Alexandria"}, {"formula": "Ba4Al5", "space_group": "P6_3/mmc", "share_of_atoms": 0.141, "formation_energy_eV_per_atom": -0.292, "structure_is_from": "the Materials Project"}], "energy_above_that_mixture_meV_per_atom": 57}, "notes_on_the_results": {"notes": ["The magnetic order is undecided, since a rougher run with opposed spins, which are slight within the atomic spheres, ended near or below parallel spins and wasn't followed up. DFT often gives a metal weak moments that the real one lacks, so this one's may not be real."]}, "run_times": {"relaxation_and_ground_state": ["The learned potential PET-MAD, first guess at the structure, which DFT may not use (6 atoms): 10 s on 4 vCPUs (AMD EPYC).", "r²SCAN single point, 7 runs: from 9 s (6 atoms, 120 k-points, light settings) to 91 s (12 atoms, 60 k-points, spin-polarised, light settings) on 4 vCPUs, summing to 5.6 min.", "r²SCAN single point, 3 runs (12 atoms, spin-polarised, light settings): from 18 s (60 k-points) to 25 s (80 k-points) on 16 vCPUs, summing to 66 s.", "r²SCAN relaxation, 4 runs (6 atoms): from 9 s (168 k-points, 8 steps) to 51 s (360 k-points, spin-polarised, 5 steps) on 16 vCPUs, summing to 84 s.", "r²SCAN single point with band energies (6 atoms, 360 k-points, bands at 182 k-points, spin-polarised): 22 s on 16 vCPUs (AMD EPYC).", "Together these used 69 vCPU-minutes."]}}